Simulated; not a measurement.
{"formula": "Y2NiIr3Ge4", "space_group": "P-4m2", "property": "Mössbauer parameters", "of": {"nucleus": "193Ir"}, "method": {"name": "r²SCAN", "program": "dft", "known_error": "These runs use the DFT code's usual PAW data, as the ground state did."}, "notes": ["The hyperfine field rests on the calculated magnetic order, leaves out its orbital and dipolar parts, which can be as large, and isn't given as a value. It has hardly been tested at this nucleus, and may be several times off.", "Spin–orbit coupling is left out, which can move the gradients at and beside Ir. In our tests it moved some heavy elements' by next to nothing, and Bi's in Bi₂Se₃ by over half.", "The gradients are those of the magnetic state, whose order, uneven filling of the orbitals or slight distortion can give a site a gradient or an asymmetry that the structure's symmetry forbids.", "The remaining notes are on the crystal's structure and ground state.", "r²SCAN can give a metal moments that are too large, or that the real one lacks, and can choose the wrong order."], "caution": "Some of these results are doubtful; see the notes after them.", "values": {"sites": {"Ir1": {"isomer_shift_mm_per_s": 0.01, "quadrupole_splitting_mm_per_s": -0.52, "Vzz_1e21_V_per_m2": -3.36, "asymmetry": 0, "Vzz_axis": "along c", "contact_hyperfine_field_T": null}, "Ir2": {"isomer_shift_mm_per_s": 0.88, "quadrupole_splitting_mm_per_s": 0.54, "Vzz_1e21_V_per_m2": 3.28, "asymmetry": 0.69, "Vzz_axis": "at right angles to c", "contact_hyperfine_field_T": null}}, "mean_isomer_shift_mm_per_s": 0.59}, "structure": {"cell": {"a": 4.147, "c": 10.143}, "sites": [["Y", "2g", 0, 0.5, 0.2512], ["Ni", "1a", 0, 0, 0], ["Ir", "1b", 0.5, 0.5, 0], ["Ir", "2g", 0, 0.5, 0.6322], ["Ge", "1c", 0.5, 0.5, 0.5], ["Ge", "1d", 0, 0, 0.5], ["Ge", "2g", 0, 0.5, 0.8704]], "relaxed_in": "r²SCAN", "starting_structure": "a calculated one from the Alexandria database"}, "ground_state": {"method": "r²SCAN", "program": "dft", "energy_above_hull_meV_per_atom": 61, "magnetic_order": "ferromagnetic", "kind_of_order_is_decided_in_this_method": false}, "notes_on_the_results": {"notes": ["The parameters are for atoms at rest. Velocities are for the γ ray of 73 keV. The splitting has the sign of eQVzz, for the ground level's tabulated quadrupole moment Q of +751 mb (Stone, IAEA, INDC(NDS)-0833, 2021). A site's number counts its element's sites in the structure's order.", "At Ir1 the calculation gives a contact hyperfine field of +38.6 T, counted as positive along the crystal's net spin moment.", "At Ir2, a coarser mesh of k-points changes the quadrupole splitting by 0.03 mm/s.", "At Ir2 the calculation gives a contact hyperfine field of −1.8 T, counted as positive along the crystal's net spin moment.", "By Löwdin's projections in the DFT code, Ir1's d orbitals hold 8.13 electrons, and dxy + dx²−y² − (dxz + dyz)/2 − dz² is −0.13, with z along the axis of Vzz; Ir2's d orbitals hold 8.15 electrons, and dxy + dx²−y² − (dxz + dyz)/2 − dz² is +0.01, with z along the axis of Vzz. These counts move charge from anions to cations, so they compare only between sites with like neighbours, and to about 0.03 electron. A positive imbalance makes Vzz more positive, but uneven p orbitals, which aren't counted, often outweigh it.", "The isomer shift is against Ir metal, from the density at the nucleus by a straight line that is fitted to the measured shifts of 7 sites. So few sites make the known error itself unsure, and five of them are complex ions, which we calculated in salts of our own choice.", "The remaining notes are on the crystal's structure and ground state.", "The magnetic order is undecided, since the lowest states are too close to rank with confidence."]}, "run_times": {"this_property": ["r²SCAN single point with electric field gradients (10 atoms, 2,250 k-points, spin-polarised): 3.0 min on 16 vCPUs (Intel Xeon).", "r²SCAN single point with electric field gradients on a coarser k-mesh as a check (10 atoms, 1,024 k-points, spin-polarised): 5.0 min on 4 vCPUs (Intel Xeon).", "r²SCAN single point (10 atoms, 576 k-points, spin-polarised): 59 s on 16 vCPUs (AMD EPYC).", "Together these used 84 vCPU-minutes."]}}